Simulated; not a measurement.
{"subject": "Diffusion of one W adatom at an A step (with a square microfacet) of Hf(0001)", "series": ["Adatoms at an A step (with a square microfacet) of Hf(0001), in which the adatom changes", "W adatoms at an A step (with a square microfacet) of metals' close-packed faces, in which the substrate's metal changes"], "substrate": "The cell has Hf₁₀₈ and one adatom, in 9.48 × 22.45 Å at 90°, and is 25.9 Å high. It was cut from the hcp crystal (a = 3.160 Å in PBEsol, and r²SCAN+rVV10's c/a of 1.577), with close-packed rows along x, and its lowest 54 atoms are held. The slab is the vicinal (1 0 -1 8) face, whose straight steps have no kinks and lie only four or five rows apart. The clean slab was relaxed in each semilocal method, also from one random shake, which found nothing lower by over 0.02 eV. No other reconstruction was tried, whatever the real face does.", "method": {"PBEsol": "Plane-wave PAW in the DFT code, with a cutoff of 420 eV (the middle of a smooth one), 4 × 2 k-points shifted off Γ, Gaussian smearing of 0.15 eV extrapolated to zero, and a dipole correction. Spin is collinear, with a free moment. Each site and saddle is converged to 0.03 eV/Å on DFT's own forces, and each saddle's DFT curvature along its path is negative or nearly zero, unless a doubt says otherwise. Forces had an SCF tolerance of 1e-6 eV an atom, which is looser than the default. Each energy had the default, and the program's search for lower electronic states. In a magnetic slab that search keeps the order of the slab's moments.", "r²SCAN+rVV10": "Converged in the same way at its own lattice constant (+0.8%), with a cutoff of 450 eV. Its points began at PBEsol's, and it had no search of its own for other sites or paths.", "RPBE": "Converged in the same way at its own lattice constant (+2.3%), with a cutoff of 420 eV. Its points began at PBEsol's, and it had no search of its own for other sites or paths.", "search": "The learned potential PET-MAD-S v1.6.0 and then PET-OMAD-S v1.0.0, corrected to this case's 44 PBEsol points, proposed the structures. From 21 unlike places it found 5 sites and traced 4 paths between sites. Exchange with the surface's atoms isn't covered. Every energy here is DFT's, but which sites a saddle joins, and the stability of each point in other directions, rest on that corrected potential.", "left_out": "The energies have no zero-point or thermal part, and no spin–orbit coupling. The cell is neutral, and the surface has no defects but those named."}, "known_errors": ["Against 5 measured barriers along steps, r²SCAN+rVV10's median error is 35% (0.27 eV), and against 10 measured Ehrlich–Schwoebel barriers it is 0.15 eV (120% of their mean size), with 0.68 eV the worst. PBEsol's are 39% and 136%, and RPBE's 30% and 98%. Always guessing the median measured value would err by 18% and 0.05 eV (44%), so both miss our marks. It was noticed afterwards that one measured descent probably counts from a trap at the step's brink. Counted so, r²SCAN+rVV10's median error falls to 0.10 eV (85%), which still misses. Real steps have kinks, at which descent can be easier. On flat faces, mostly of metals, r²SCAN+rVV10's barriers have a median error of 26% against 87 measurements, which misses our mark of 20%.", "Against 26 measured adsorption energies of metal atoms, nearly all on metals, r²SCAN+rVV10's median error is 26% (0.53 eV; always guessing the measured median gives 15%), and it binds too strongly in 21. That misses our mark of 10%.", "A harder search from other starts, begun on another potential, was made for 7 random cases of this sort (1 slower one had not ended, and may do worse). It changed none of 27 barriers by over 0.03 eV, and 1 more had a value in only one of the searches. Rearranged structures are only met by chance, and it met one over 0.1 eV below the usual search's lowest in none of those cases.", "In 4 random cases at steps, one more layer with a finer k-mesh and more vacuum changed barriers by a mean of 0.02 eV (4% of their mean size) and at most 0.05 eV, and adsorption energies by a mean of 0.01 eV (1% or less of their mean size) and at most 0.01 eV. It changed one case's Ehrlich–Schwoebel barriers by more, from +0.09 to -0.06 eV by a hop, and from -0.07 to -0.16 by exchange. Wider terraces weren't tried. "], "meanings": "An adsorption energy is from the clean slab and the free atom, and is negative where the atom binds. The terrace's hop runs along the step, between the first and second rows behind the edge's own. A barrier for descending counts from the lowest site at the brink, or from the terrace's if the brink has none. An Ehrlich–Schwoebel barrier is the descent's saddle less that of the terrace's hop. In an exchange the adatom takes the place of an atom of the edge, and pushes it out to the step's foot. Exchange on the terrace and along the foot isn't covered, though on some (100) faces it is the terrace's easier move.", "doubts": ["Some of these results are doubtful; see the notes after them."], "energies_eV": {"barrier for hopping on the terrace": {"PBEsol": 0.308}, "barrier for hopping along the step's foot": {"PBEsol": 0.981, "r²SCAN+rVV10": 1.045, "RPBE": 1.004}, "energy at the step's foot, from the terrace": {"r²SCAN+rVV10": -1.464, "RPBE": -1.398}, "adsorption energy at the step's foot": {"PBEsol": -7.613, "r²SCAN+rVV10": -6.693, "RPBE": -6.238}, "adsorption energy in the rearranged structure": {"PBEsol": -7.644}}, "not_found": ["PBEsol has no barrier for descending by a hop, as the paths that were tried lead down into a rearranged structure."], "agreement_between_methods": ["The barrier for hopping along the step's foot spans 0.064 eV among these 3 methods, or 6% of their mean size.", "The adsorption energy at the step's foot spans 1.375 eV among these 3 methods, or 20% of their mean size.", "They agree on the sign of each energy that more than one of them gives."], "sites_and_saddles_in_PBEsol": {"terrace site": {"nearest_neighbours_A": "2 Hf at 2.51, 1 Hf at 2.95, 1 Hf at 2.98", "distance_beyond_the_edge's_row_A": -5.32, "height_over_the_edge's_row_A": 1.77, "most_displaced_atom_of_the_slab": "Hf, by 0.31 Å", "adatom's_Hirshfeld_moment_muB": 0.0, "change_in_the_work_function_eV": -0.06, "atoms_around_the_adatom_A": "W 0.00 0.00 0.00; Hf -1.70 0.33 -1.82; Hf 1.70 0.33 -1.82; Hf 0.00 2.78 -0.98; Hf 0.00 -2.22 -1.99; Hf 0.00 0.00 -4.27"}, "saddle on the terrace": {"energy_over_the_terrace_site_eV": 0.308, "nearest_neighbours_A": "1 Hf at 2.48, 2 Hf at 2.69", "distance_beyond_the_edge's_row_A": -3.93, "height_over_the_edge's_row_A": 1.79, "most_displaced_atom_of_the_slab": "Hf, by 0.29 Å", "adatom's_Hirshfeld_moment_muB": 0.75, "cell's_moment_muB": 0.86, "change_in_the_work_function_eV": -0.06, "adatom's_rough_share_of_the_motion_along_the_path": 0.58, "atoms_around_the_adatom_A": "W 0.00 0.00 0.00; Hf 0.00 -1.01 -2.27; Hf 1.55 1.76 -1.33; Hf -1.55 1.76 -1.33; Hf 3.08 -1.00 -1.86; Hf -3.09 -1.00 -1.86"}, "site at the step's foot": {"nearest_neighbours_A": "2 Hf at 2.60, 2 Hf at 2.64, 1 Hf at 3.08", "distance_beyond_the_edge's_row_A": 2.21, "height_over_the_edge's_row_A": -0.44, "most_displaced_atom_of_the_slab": "Hf, by 0.17 Å", "adatom's_Hirshfeld_moment_muB": 0.0, "change_in_the_work_function_eV": 0.05, "atoms_around_the_adatom_A": "W 0.00 0.00 0.00; Hf -1.67 0.22 -1.98; Hf 1.67 0.22 -1.98; Hf -1.58 -2.12 0.04; Hf 1.58 -2.12 0.04; Hf 0.00 2.79 -1.29; Hf 0.00 -2.34 -2.44"}, "saddle along the step's foot": {"energy_over_the_terrace_site_eV": -0.636, "nearest_neighbours_A": "1 Hf at 2.49, 2 Hf at 2.74, 1 Hf at 2.78", "distance_beyond_the_edge's_row_A": 3.18, "height_over_the_edge's_row_A": -0.62, "most_displaced_atom_of_the_slab": "Hf, by 0.48 Å", "adatom's_Hirshfeld_moment_muB": 0.0, "change_in_the_work_function_eV": 0.01, "adatom's_rough_share_of_the_motion_along_the_path": 0.73, "atoms_around_the_adatom_A": "W 0.00 0.00 0.00; Hf 0.00 -0.81 -2.36; Hf -1.55 1.82 -1.33; Hf 1.55 1.82 -1.33; Hf 0.00 -2.77 -0.23; Hf -3.01 -0.83 -1.81; Hf 3.01 -0.83 -1.81"}, "rearranged structure": {"energy_over_the_terrace_site_eV": -1.649, "nearest_neighbours_A": "1 Hf at 2.67, 1 Hf at 2.71, 1 Hf at 2.76, 1 Hf at 2.79, 1 Hf at 3.04, 1 Hf at 3.07, 1 Hf at 3.09, 1 Hf at 3.11", "distance_beyond_the_edge's_row_A": 0.06, "height_over_the_edge's_row_A": -0.44, "most_displaced_atom_of_the_slab": "Hf, by 2.81 Å, with its neighbours 1 W at 2.76, 1 Hf at 2.82, 1 Hf at 2.97, 1 Hf at 3.07, 1 Hf at 3.17 Å", "adatom's_Hirshfeld_moment_muB": 0.0, "change_in_the_work_function_eV": -0.1, "atoms_around_the_adatom_A": "W 0.00 0.00 0.00; Hf -1.59 -0.44 -2.09; Hf 1.67 -0.39 -2.10; Hf -1.16 2.30 0.98; Hf 0.17 2.35 -1.50; Hf 3.00 -0.05 0.48; Hf -3.03 -0.07 0.49; Hf 1.62 -2.63 -0.11; Hf -1.57 -2.69 -0.12; Hf -3.00 2.27 -1.35; Hf 0.04 -3.09 -2.59"}}, "clean_surface": {"work_function_eV": {"PBEsol": 4.02, "r²SCAN+rVV10": 4.0, "RPBE": 3.8}, "largest_Hirshfeld_moment_of_an_atom_muB": {"PBEsol": 0.0, "r²SCAN+rVV10": 0.83, "RPBE": 0.3}}, "free_atom": {"moment_muB": {"PBEsol": 6.0, "r²SCAN+rVV10": 6.0, "RPBE": 6.0}, "note": "Each is that method's lowest state, while the real atom has 4 unpaired electrons (by ASE's table)."}, "notes_on_the_results": {"doubts": ["The search met a structure in which the atom has gone beneath the surface, or displaced or reacted with its atoms, and which is 0.03 eV lower in PBEsol. So any barriers are those of a metastable adatom, and the barrier to that structure, which wasn't calculated, may be lower.", "In PBEsol a path between sites leads down into a rearranged structure, on the corrected potential. It wasn't counted as a hop, so the atom may well sink or react before it hops, and no rates are given.", "For the clean slab, the program warned in r²SCAN+rVV10 that a lower magnetic order may exist.", "The clean slab is magnetic in r²SCAN+rVV10 (up to 0.83 μB on an atom) and RPBE (up to 0.30 μB on an atom), but not in PBEsol. That magnetism may be an error of the functional, which its values then carry."]}, "run_times": ["r²SCAN+rVV10 relaxation of a bulk metal in the DFT code (2 atoms): 16 s on 8 vCPUs (AMD EPYC).", "r²SCAN+rVV10 relaxation of a clean slab (108 atoms): 585 s on one H100.", "PBEsol relaxation of a bulk metal in the DFT code (2 atoms): 10 s on 8 vCPUs (AMD EPYC).", "PBEsol relaxation of a clean slab, 2 runs (108 atoms): 28 to 57 s each on one H100.", "search for sites and paths on the learned potential PET-MAD-S v1.6.0 (109 atoms): 721 s on 8 vCPUs (AMD EPYC).", "PBEsol single points that steer the search in the DFT code, 8 runs (109 atoms): 25 to 49 s each on one H100.", "search for sites and paths on the learned potential PET-OMAD-S v1.0.0, corrected to the DFT points so far, 3 runs (109 atoms): 188 to 943 s each on 8 vCPUs (AMD EPYC, Intel Xeon).", "PBEsol points that settle a minimum, and its search for lower states, in the DFT code, 4 runs (109 atoms): 92 to 157 s each on one H100.", "PBEsol points that settle a saddle, and its search for lower states, in the DFT code, 4 runs (109 atoms): 104 to 147 s each on one H100.", "PBEsol single point of a clean slab, with the search for lower states, in the DFT code (108 atoms): 55 s on one H100.", "PBEsol states of a free atom in the DFT code (1 atoms): 13 s on 8 vCPUs (AMD EPYC).", "PBEsol single points for the adatom's vibrations in the DFT code, 4 runs (109 atoms): 44 to 96 s each on one H100.", "r²SCAN+rVV10 single point of a clean slab, with the search for lower states, in the DFT code (108 atoms): 135 s on one H100.", "r²SCAN+rVV10 states of a free atom in the DFT code (1 atoms): 31 s on 8 vCPUs (AMD EPYC).", "r²SCAN+rVV10 points that settle a minimum, and its search for lower states, in the DFT code, 2 runs (109 atoms): 205 to 259 s each on one H100.", "r²SCAN+rVV10 points that settle a saddle, and its search for lower states, in the DFT code, 2 runs (109 atoms): 245 to 893 s each on one H100.", "RPBE relaxation of a bulk metal in the DFT code (2 atoms): 22 s on 8 vCPUs (AMD EPYC).", "RPBE relaxation of a clean slab, 2 runs (108 atoms): 113 to 248 s each on one H100.", "RPBE single point of a clean slab, with the search for lower states, in the DFT code (108 atoms): 318 s on one H100.", "RPBE states of a free atom in the DFT code (1 atoms): 13 s on 8 vCPUs (AMD EPYC).", "RPBE points that settle a minimum, and its search for lower states, in the DFT code, 2 runs (109 atoms): 251 to 329 s each on one H100.", "RPBE points that settle a saddle, and its search for lower states, in the DFT code, 2 runs (109 atoms): 398 to 421 s each on one H100."]}